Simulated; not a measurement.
{"material": "amorphous Fe₇₈P₁₂B₁₀", "nominal_atomic_percent": {"B": 10.0, "Fe": 78.0, "P": 12.0}, "how_its_cells_were_made": "The learned potential PET-OMat-S 1.0 cooled 4 melts of about 100 atoms (starting temperature 2500 to 2800 K) at 68 to 78 K/ps, with its pressure corrected to DFT's, to 45% of their starting temperature, and then to 300 K in a few ps. VASP, in r²SCAN at one k-point, with collinear spin from a ferromagnetic start, then relaxed each glass's atoms and volume at 0 K. So fast a quench leaves more disorder than a real glass has, and the composition may really crystallise or unmix.", "cell": "Number 1 of 4. One cell's values scatter about the glass's.", "atoms_in_the_cell": {"B": 10, "Fe": 78, "P": 12}, "structure": {"method": "A learned potential's quench, relaxed in r²SCAN by VASP.", "cubic_cell_side_angstrom": 10.389, "positions_angstrom": {"B": [[1.83, 3.72, 4.86], [6.28, 1.73, 0.87], [4.68, 0.4, 8.71], [8.36, 7.15, 1.31], [6.12, 7.23, 4.7], [0.97, 9.1, 6.95], [7.2, 3.87, 3.56], [2.17, 2.46, 7.84], [7.36, 9.79, 6.02], [3.2, 8.15, 8.83]], "Fe": [[3.86, 0.16, 4.9], [8.3, 8.27, 4.77], [9.44, 8.55, 10.17], [1.65, 6.89, 3.25], [4.45, 8.06, 6.07], [0.15, 0.43, 0.04], [10.32, 7.49, 8.16], [2.31, 8.58, 5.08], [1.34, 4.42, 2.91], [0.92, 0.79, 7.72], [3.07, 9.92, 7.38], [4.19, 1.95, 7.49], [3.65, 4.3, 3.96], [9.27, 9.47, 6.96], [0.27, 5.19, 9.0], [7.76, 5.73, 4.75], [1.28, 9.2, 9.05], [7.29, 1.56, 6.51], [4.72, 2.43, 10.08], [6.87, 3.88, 10.29], [3.28, 9.47, 0.07], [3.63, 5.41, 1.72], [2.82, 9.57, 2.89], [2.34, 1.9, 5.82], [0.49, 3.44, 6.94], [5.47, 10.36, 6.71], [3.25, 4.04, 6.6], [4.43, 7.19, 10.2], [6.15, 6.13, 0.94], [9.54, 6.7, 3.21], [0.68, 2.77, 9.46], [8.58, 3.47, 5.53], [9.06, 1.19, 8.4], [6.97, 7.62, 2.8], [5.6, 10.33, 0.04], [5.04, 8.72, 1.82], [4.55, 0.95, 2.03], [1.0, 8.72, 1.36], [0.86, 0.03, 5.33], [2.41, 1.9, 3.42], [0.12, 7.49, 5.66], [6.0, 9.35, 4.42], [6.75, 7.86, 6.63], [9.56, 4.27, 0.63], [5.44, 3.87, 7.96], [5.12, 8.68, 8.51], [6.83, 1.71, 3.89], [5.5, 3.5, 2.0], [7.87, 5.22, 2.05], [0.28, 2.38, 4.37], [6.86, 10.27, 2.28], [1.91, 6.94, 9.98], [3.92, 6.12, 7.97], [8.02, 0.32, 0.23], [6.37, 6.15, 8.58], [4.15, 7.29, 3.73], [5.11, 5.74, 5.83], [2.88, 3.93, 9.1], [10.35, 6.45, 1.03], [7.81, 2.63, 1.81], [2.21, 7.57, 7.26], [0.54, 0.32, 2.83], [8.41, 6.05, 9.88], [0.38, 2.44, 1.65], [2.93, 3.06, 1.22], [5.88, 3.49, 5.26], [8.98, 9.04, 2.11], [6.67, 1.74, 8.92], [9.3, 3.92, 3.24], [7.22, 9.84, 8.32], [8.7, 0.23, 4.62], [5.74, 5.51, 3.4], [6.98, 8.35, 0.19], [8.48, 3.84, 8.4], [0.11, 5.08, 4.94], [2.71, 1.21, 9.48], [2.6, 5.98, 5.32], [9.03, 5.88, 6.97]], "P": [[8.92, 1.02, 2.58], [8.09, 7.76, 8.43], [9.67, 1.5, 6.25], [7.06, 4.77, 6.74], [8.87, 2.38, 10.21], [4.58, 2.19, 3.95], [1.03, 5.7, 6.99], [1.46, 4.66, 0.53], [3.05, 7.63, 1.6], [2.18, 0.8, 1.31], [4.78, 4.86, 9.97], [0.26, 8.72, 3.75]]}}, "density": {"method": "The volume that VASP's r²SCAN gave after the learned potential's quench.", "known_error": "Against 31 measured amorphous metals it was 3% high on average, and its root-mean-square error in a change was 9%.", "g_per_cm3": 7.16}}